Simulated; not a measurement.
{"formula": "AgTa(AsO4)2", "space_group": "P-3m1", "property": "relaxed structure and formation energy", "method": {"name": "r²SCAN", "program": "dft", "known_error": "On oxides and halides in our tests, it missed measured formation enthalpies by 0.07 eV per atom and volumes by 1% on average. Its competing phases and elements may have used any of our builds. Put on one zero, their energies agreed within 0.13 meV per atom in nine of ten, but about one magnetic run in fifty ended in another state."}, "notes": ["A learned potential took the relaxation's first steps, and DFT finished it. No distortion of lower symmetry was looked for, except any that an order of spins or orbitals brings, so the crystal may be unstable against one.", "The values with spin–orbit coupling rest on a further run, with no atom moved. All the others leave it out.", "The hull is built from a list of measured and predicted phases of these elements, in the same method. Most of those were relaxed by a learned potential and then loosely by DFT, which in a few left the potential's cell as it was.", "In our tests the cohesive energies of 22 transition metals missed by 0.4 eV per atom on average, and a compound carries its elements' errors in proportion.", "A label such as O1 counts that element's sites, in the structure's order.", "The formation energy is relative to fcc Ag, bcc Ta, black As (not its usual form) and O₂ molecules.", "Our list of phases has no other structure of this formula, so none was compared.", "r²SCAN puts Cu's and Ag's filled d levels too high, so such a compound's gap is typically 0.8 to 1.5 eV too narrow, and can close.", "With spin–orbit coupling a gap in r²SCAN is usually too narrow, so it needn't be nearer the real one than the gap without."], "structure": {"cell": {"a": 5.405, "c": 6.601}, "sites": [["Ag", "1a", 0, 0, 0], ["Ta", "1b", 0, 0, 0.5], ["As", "2d", "1/3", "2/3", 0.2171], ["O", "2d", "1/3", "2/3", 0.971], ["O", "6i", 0.1675, 0.8325, 0.3228]], "relaxed_in": "r²SCAN", "before_relaxation": {"source": "a calculated one from the Alexandria database", "space_group": "P-3m1", "cell": {"a": 5.488, "c": 6.868}, "sites": [["Ag", "1a", 0, 0, 0], ["Ta", "1b", 0, 0, 0.5], ["As", "2d", "1/3", "2/3", 0.2269], ["O", "2d", "1/3", "2/3", 0.9855], ["O", "6i", 0.1666, 0.8334, 0.3285]]}}, "values": {"formation_energy_eV_per_atom": -1.635, "energy_above_hull_meV_per_atom": 75, "cohesive_energy_eV_per_atom": 4.91, "band_gap_eV": 3.39, "gap_is_direct": false, "least_direct_gap_eV": 3.55, "density_g_per_cm3": 5.63, "volume_Å3_per_atom": 13.92, "magnetic_order": "none", "formation_energy_with_spin_orbit_eV_per_atom": -1.632, "band_gap_with_spin_orbit_eV": 3.27, "least_direct_gap_with_spin_orbit_eV": 3.36, "dimensions_of_bonding": 3, "is_polar": false, "nearest_neighbours_Å": {"As–O": 1.62, "Ta–O": 1.96, "Ag–O": 2.65}, "neighbours": {"Ag": "12 O (6 at 2.65 and 6 at 3.13 Å) [distorted AgO₁₂ icosahedron]", "Ta": "6 O at 1.96 Å [TaO₆ octahedron]", "As": "4 O (1 at 1.62 and 3 at 1.70 Å) [AsO₄ tetrahedron, angles 104 to 114°]", "O1": "1 As at 1.62 Å and 3 Ag at 3.13 Å", "O2": "1 As at 1.70 Å, 1 Ta at 1.96 Å (As–O–Ta 167°) and 1 Ag at 2.65 Å"}, "shortest_distances_of_other_pairs_Å": {"Ag–Ta": 3.3, "Ag–As": 3.43}, "lowest_mixture_of_other_formulas": [{"formula": "TaO(AsO4)", "space_group": "Cmc2_1", "share_of_atoms": 0.583, "formation_energy_eV_per_atom": -2.227, "structure_is_from": "our own calculations"}, {"formula": "AgAsO3", "space_group": "R-3", "share_of_atoms": 0.417, "formation_energy_eV_per_atom": -0.987, "structure_is_from": "the Materials Project"}], "energy_above_that_mixture_meV_per_atom": 75}, "notes_on_the_results": {"notes": ["Through its 12 O, Ag shares faces with 2 Ta, and edges with 6 Ag and 6 As. Through its 6 O, Ta shares faces with 2 Ag, and corners with 6 As. Through its 4 O, As shares edges with 3 Ag, and corners with 3 Ta.", "No moments survive from a start with parallel spins.", "The band gap is indirect, from L to A. The least direct gap lies at A."]}, "run_times": {"relaxation_and_ground_state": ["The learned potential PET-MAD, first guess at the structure, which DFT may not use (12 atoms): 14 s on 4 vCPUs (AMD EPYC).", "r²SCAN single point, 3 runs (12 atoms): from 6 s (36 k-points) to 12 s (288 k-points) on 4 vCPUs (AMD EPYC), summing to 29 s.", "r²SCAN relaxation (12 atoms, 72 k-points, 6 steps): 14 s on 4 vCPUs (AMD EPYC).", "r²SCAN single point with band energies, 3 runs (12 atoms, 72 k-points): from 10 s (bands at 18 k-points) to 15 s (bands at 78 k-points) on 4 vCPUs (AMD EPYC), summing to 36 s.", "r²SCAN+SOC single point with band energies (12 atoms, 36 k-points, bands at 9 k-points): 12 s on 4 vCPUs (AMD EPYC).", "r²SCAN+SOC single point with band energies (12 atoms, 36 k-points, with a search for the band edges over many further k-points): 10 s on 16 vCPUs (AMD EPYC).", "Together these used 9.7 vCPU-minutes."]}}